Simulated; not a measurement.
{"formula": "CaCo(AsO4)(OH)", "space_group": "P2_12_12_1", "property": "orbital make-up of the electronic states", "method": {"name": "r²SCAN+U (U = 2.3 eV on Co), with Löwdin's projections of the states", "program": "our DFT code", "known_error": "In our tests on eleven compounds of Cr to Ni, VASP's U, which acts on other orbitals than our DFT code's, gave the d states 1 to 9 points more of the valence edge, in one made the lowest empty state another band's, and moved the d states' centre up by up to 0.4 eV and the anion's p down by up to 0.6 in the five where those were compared, while another choice of orbitals often changes a share by 10 to 60% of itself."}, "notes": ["Our DFT code projects the states on free atoms' orbitals, made orthogonal by Löwdin's method, and our own script averages over energy, so counts and shares are approximate.", "A shell's centre is the mean energy of the middle 80% of its filled states, over all its element's atoms, and its marks are the means around their 10% and 90% points. Its count includes its share of the bonds, so a formally empty shell has one too.", "What a shell has below the lowest energy that is counted, as in the 2s bands of N, O and F, is left out, so its count can be short.", "Energies are from the valence-band top, and states are counted down to −12 eV, or −17 for As 4s. A shell may have gaps between its marks, so its centre is a mean and needn't be a level. Weight in a distant band can pull a mark far out, and the centre too.", "The U lowers the filled states of the shell that it acts on and raises the empty ones, so these figures depend on its size.", "The shares of the highest filled and the lowest empty state are means over any states that are degenerate with them. Those within 0.3 eV can differ, since a flatter band nearby can outweigh that state.", "The rest of the states lies in shells that aren't named, such as most elements' outer s, or in no orbital, as between the atoms. At the lowest empty state it is so large that the named shells are a poor description. Most metals' empty p shells aren't projected on, so their neighbours' counts and shares take in part of that weight.", "The empty d shell of Ca is projected on for the shares, and not for the counts.", "The d shell of Ca is wide enough to take in part of the neighbours' states, so its weight in the filled states can be too high.", "The remaining notes are on the crystal's structure and ground state.", "In our tests on oxides, the gap in r²SCAN with a U missed measured ones by 0.5 eV on average, and was about as often too wide as too narrow.", "r²SCAN+U can choose the wrong magnetic order, or give one to a crystal that really has none."], "caution": "The crystal's structure or ground state is in some doubt; see the notes after the results.", "structure": {"cell": {"a": 5.929, "b": 7.502, "c": 8.976}, "sites": [["Ca", "4a", 0.0235, 0.1299, 0.3296], ["Co", "4a", 0.2445, 0.2586, 0.9938], ["H", "4a", 0.0179, 0.9879, 0.0235], ["As", "4a", 0.0175, 0.6209, 0.821], ["O", "4a", 0.0057, 0.1024, 0.0746], ["O", "4a", 0.0105, 0.9457, 0.5584], ["O", "4a", 0.0921, 0.7894, 0.9362], ["O", "4a", 0.2316, 0.149, 0.7697], ["O", "4a", 0.2423, 0.6019, 0.7049]], "relaxed_in": "r²SCAN+U (U = 2.3 eV on Co)", "starting_structure": "a measured one from the Crystallography Open Database"}, "values": {"filled_shells": {"Co 3d": {"electrons_per_atom": 7.2, "centre_eV": -2.46, "lower_mark_eV": -5.5, "upper_mark_eV": -0.4}, "H 1s": {"electrons_per_atom": 0.3, "centre_eV": -6.98, "lower_mark_eV": -8.1, "upper_mark_eV": -4.3}, "As 4s": {"electrons_per_atom": 0.5, "centre_eV": -9.53, "lower_mark_eV": -9.8, "upper_mark_eV": -8.1}, "As 4p": {"electrons_per_atom": 1.2, "centre_eV": -5.8, "lower_mark_eV": -6.7, "upper_mark_eV": -3.9}, "O 2p": {"electrons_per_atom": 5.1, "centre_eV": -3.65, "lower_mark_eV": -6.9, "upper_mark_eV": -1.7}}, "shares_within_0.3_eV_of_the_valence_band_top_percent": {"Co 3d": 63, "O 2p": 34, "the rest": 2}, "shares_within_0.3_eV_of_the_conduction_band_bottom_percent": {"Co 3d": 37, "O 2p": 13, "As 4s": 13, "Ca 3d": 1, "H 1s": 1, "As 4p": 1, "the rest": 34}, "shares_of_the_highest_filled_state_percent": {"O 2p": 60, "Co 3d": 37, "Ca 3d": 1, "the rest": 2}, "shares_of_the_lowest_empty_state_percent": {"As 4s": 17, "O 2p": 15, "Co 3d": 8, "H 1s": 1, "Ca 3d": 1, "the rest": 57}}, "ground_state": {"method": "r²SCAN+U", "program": "our DFT code", "energy_above_hull_meV_per_atom": 0, "magnetic_order": "antiferromagnetic"}, "notes_on_the_results": {"notes": ["The remaining notes are on the crystal's structure and ground state.", "The electrons with a U may settle in several states, and this is the lowest that a search found in this cell."]}, "run_times": {"this_property": ["Our DFT code, r²SCAN+U single point with density of states, 2 runs (36 atoms, 60 k-points, 560-point k-mesh for the density of states, spin-polarised): 12 to 16 min each on 16 vCPUs (AMD EPYC).", "Of these, the runs added for the analysis of the shells (methods run: r²SCAN+U) used 3.2 vCPU-hours.", "Of these, the runs added for the analysis of the band edges (methods run: r²SCAN+U) used 4.2 vCPU-hours.", "A calculation may also rest on runs that weren't added for it."]}}